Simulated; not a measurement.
{"series": "The ions of MMe(NMe2)3, in the gas", "what_changes": "the central atom, M", "about": "These values are gathered from the members' own records, and the series may have further members that aren't given here. A pair of members is compared in the methods that have both. The methods disagree on it if two put it in opposite orders, each by more than any stated margin, and it's otherwise too close to tell if one is within that margin. Signs are counted likewise. A percentage is null where the mean size is within the margin. Agreement between methods doesn't show that they're right.", "quantities": [{"quantity": "the vertical ionisation energy, in eV", "methods_and_checks": ["Single points in PySCF, in a triple-zeta basis with diffuse functions (quadruple zeta for CCSD(T)), on ωB97X-D3(BJ) structures, with a shared spin–orbit shift and, unless the value is vertical, zero-point energy. A member may never have been made. The check that follows covers only the members that are marked as within it. On 58 measured vertical ionisation energies of main-group molecules (all closed-shell, and mostly halides, hydrides and organics), ωB97M-V is off by a mean of 0.14 eV (1.3%), which passes the limit of 3% that was set beforehand, as do its trends."], "members": [{"member": "SiMe(NMe2)3", "ωB97M-V": 7.97, "PBE0-D3(BJ)": 7.46, "r²SCAN-D4": 7.14, "B2GP-PLYP-D3(BJ)": 7.66}, {"member": "SnMe(NMe2)3", "ωB97M-V": 7.52, "PBE0-D3(BJ)": 7.08, "r²SCAN-D4": 6.83, "B2GP-PLYP-D3(BJ)": 7.31}], "agreement": {"margin": 0.05, "all methods": {"on_each_member's_sign": {"agree": 2, "disagree": 0}, "on_each_pair's_order": {"agree": 1, "disagree": 0}}, "PBE0-D3(BJ) against ωB97M-V": {"on_each_member's_sign": {"agree": 2, "disagree": 0}, "on_each_pair's_order": {"agree": 1, "disagree": 0}, "mean_difference": -0.475, "mean_absolute_difference_as_percent_of_the_mean_size": 6.1, "mean_absolute_difference_in_changes_between_members_as_percent_of_their_mean_size": 15.6}, "r²SCAN-D4 against ωB97M-V": {"on_each_member's_sign": {"agree": 2, "disagree": 0}, "on_each_pair's_order": {"agree": 1, "disagree": 0}, "mean_difference": -0.76, "mean_absolute_difference_as_percent_of_the_mean_size": 9.8, "mean_absolute_difference_in_changes_between_members_as_percent_of_their_mean_size": 31.1}, "B2GP-PLYP-D3(BJ) against ωB97M-V": {"on_each_member's_sign": {"agree": 2, "disagree": 0}, "on_each_pair's_order": {"agree": 1, "disagree": 0}, "mean_difference": -0.26, "mean_absolute_difference_as_percent_of_the_mean_size": 3.4, "mean_absolute_difference_in_changes_between_members_as_percent_of_their_mean_size": 22.2}}}, {"quantity": "the adiabatic ionisation energy, in eV", "methods_and_checks": ["Single points in PySCF, in a triple-zeta basis with diffuse functions (quadruple zeta for CCSD(T)), on ωB97X-D3(BJ) structures, with a shared spin–orbit shift and, unless the value is vertical, zero-point energy. A member may never have been made. Each ion has the lowest form that any start reached. Other isomers weren't searched for, and may lie lower. The check that follows covers only the members that are marked as within it. On 34 measured adiabatic ionisation energies of main-group molecules (mostly small hydrides, halides and alkyls, and none of Ga, In, Sn or Zn), ωB97M-V is off by a mean of 0.16 eV (1.6%), which passes the limit of 3% that was set beforehand, as do its trends."], "members": [{"member": "SiMe(NMe2)3", "ωB97M-V": 7.29, "PBE0-D3(BJ)": 6.97, "r²SCAN-D4": 6.76, "B2GP-PLYP-D3(BJ)": 7.13}, {"member": "SnMe(NMe2)3", "ωB97M-V": 7.02, "PBE0-D3(BJ)": 6.82, "r²SCAN-D4": 6.68, "B2GP-PLYP-D3(BJ)": 6.98}], "agreement": {"margin": 0.05, "all methods": {"on_each_member's_sign": {"agree": 2, "disagree": 0}, "on_each_pair's_order": {"agree": 1, "disagree": 0}}, "PBE0-D3(BJ) against ωB97M-V": {"on_each_member's_sign": {"agree": 2, "disagree": 0}, "on_each_pair's_order": {"agree": 1, "disagree": 0}, "mean_difference": -0.26, "mean_absolute_difference_as_percent_of_the_mean_size": 3.6, "mean_absolute_difference_in_changes_between_members_as_percent_of_their_mean_size": 44.4}, "r²SCAN-D4 against ωB97M-V": {"on_each_member's_sign": {"agree": 2, "disagree": 0}, "on_each_pair's_order": {"agree": 1, "disagree": 0}, "mean_difference": -0.435, "mean_absolute_difference_as_percent_of_the_mean_size": 6.1, "mean_absolute_difference_in_changes_between_members_as_percent_of_their_mean_size": 70.4}, "B2GP-PLYP-D3(BJ) against ωB97M-V": {"on_each_member's_sign": {"agree": 2, "disagree": 0}, "on_each_pair's_order": {"agree": 1, "disagree": 0}, "mean_difference": -0.1, "mean_absolute_difference_as_percent_of_the_mean_size": 1.4, "mean_absolute_difference_in_changes_between_members_as_percent_of_their_mean_size": 44.4}}}, {"quantity": "the peak of the total cross section for ionisation by electrons, in Å²", "methods_and_checks": ["The binary-encounter-Bethe (BEB) model, on PySCF's Hartree–Fock orbitals with its threshold moved to DFT's ionisation energy, or on G₀W₀'s levels from ωB97X-D3(BJ). Both have core potentials beyond Ne. On 13 measured peak cross sections of main-group molecules (etchants, CO2 and halides of Si, Ga, Ge and Sn), BEB on Hartree–Fock's levels is off by a mean of 1.54 Å² (20.6%), and it misses the limits that were set beforehand (20% in values, 50% in their differences, and 85% of those with the right sign). On those 13, BEB on G₀W₀'s levels is off by 22.7%, and misses the limits too. On 7 more (alcohols, oxides of nitrogen and C2H2), which are too few to judge, the two are off by 12.5% and 20.6%, or 16.1% and 19.5% with a rough value for SiMe4."], "members": [{"member": "SiMe(NMe2)3", "BEB on Hartree–Fock's levels": 28.8, "BEB on G₀W₀'s levels": 32.7}, {"member": "SnMe(NMe2)3", "BEB on Hartree–Fock's levels": 29.9, "BEB on G₀W₀'s levels": 33.9}], "agreement": {"BEB on G₀W₀'s levels against BEB on Hartree–Fock's levels": {"on_each_member's_sign": {"agree": 2, "disagree": 0}, "on_each_pair's_order": {"agree": 1, "disagree": 0}, "mean_difference": 3.95, "mean_absolute_difference_as_percent_of_the_mean_size": 13.5, "mean_absolute_difference_in_changes_between_members_as_percent_of_their_mean_size": 9.1}}}, {"quantity": "the mean static electronic polarisability, in Å³", "methods_and_checks": ["ωB97M-V without its VV10 term, in PySCF, with all electrons in x2c-TZVPPall and diffuse functions. The polarisability is the electronic part alone, from the dipole in small static fields. The check that follows covers only the members that are marked as within it. On 16 measured polarisabilities (of hydrides, halides, three metallocenes and OsO4), ωB97M-V is off by a mean of 0.31 Å³ (3.6%), which passes the limit of 6% that was set beforehand, as do its trends."], "members": [{"member": "SiMe(NMe2)3", "ωB97M-V": 20.6}, {"member": "SnMe(NMe2)3", "ωB97M-V": 22.9}]}]}